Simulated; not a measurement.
{"formula": "YNiAs", "space_group": "P-6m2", "property": "plasma frequency and Fermi velocity", "method": {"name": "r²SCAN", "program": "The DFT code and BoltzTraP2 26.3.1", "known_error": "In our tests on 28 metals, its plasma frequencies missed the measured ones by 13% in the median and were mostly too high, most of all in the magnets Fe and FeSn, at 1.7 and 2.6 times the measured."}, "notes": ["BoltzTraP2 interpolated the bands from 270 irreducible k-points. The sums over the Fermi surface are at 300 K, without spin–orbit coupling. The plasma frequency is Drude's, unscreened. All electrons are taken to have one mean free path λ, which isn't calculated. Correlations that make electrons heavier are left out."], "caution": "The crystal's structure or ground state is in some doubt; see the notes after the results.", "values": {"plasma_frequency_eV": 3.93, "rms_fermi_velocity_1e5_m_per_s": 4.73, "resistivity_times_mean_free_path_1e-16_ohm_m2": 16.3, "lowest_plasma_frequency_eV": 3.76, "highest_plasma_frequency_eV": 4.02, "resistivity_times_mean_free_path_along_best_axis_1e-16_ohm_m2": 15.5, "resistivity_times_mean_free_path_along_worst_axis_1e-16_ohm_m2": 16.7}, "structure": {"cell": {"a": 4.008, "c": 3.933}, "sites": [["Y", "1a", 0, 0, 0], ["Ni", "1d", "1/3", "2/3", 0.5], ["As", "1f", "2/3", "1/3", 0.5]], "relaxed_in": "r²SCAN", "starting_structure": "a calculated one from the Materials Project"}, "ground_state": {"method": "r²SCAN", "program": "dft", "energy_above_hull_meV_per_atom": 44, "magnetic_order": "none"}, "notes_on_the_results": {"notes": ["The plasma frequency is 4.02 eV in the ab plane and 3.76 along c, with a root mean square of 3.93. On their own k-mesh, these sums have 0.48 states per eV and atom at the Fermi level.", "The resistivity times λ is 16.7 × 10⁻¹⁶ Ω m² in the ab plane and 15.5 along c, with a harmonic mean of 16.3.", "The remaining notes are on the crystal's structure and ground state.", "Another structure of this formula, one built by analogy with a form of DyNiAs, in space group P6_3/mmc, lies 5 meV per atom below the crystal."]}, "run_times": {"this_property": ["r²SCAN single point with band energies, 3 runs (3 atoms, 10×10×10 k-mesh): from 10 s (bands at 133 k-points) to 15 s (bands at 320 k-points) on 4 vCPUs, summing to 39 s.", "BoltzTraP2, band interpolation and Boltzmann transport, 2 runs (3 atoms, 3 bands): 6 s (133 irreducible k-points) and 7 s (270 irreducible k-points) on 4 vCPUs (Intel Xeon).", "Together these used 3.5 vCPU-minutes."]}}